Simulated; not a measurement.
{"formula": "Ba2Sr4N3I3", "space_group": "P-3m1", "property": "refractive index and optical absorption", "method": {"name": "r²SCAN+rVV10 by independent particles, moved to HSE06's gap, without excitons, local fields, phonons or spin–orbit coupling", "program": "dft", "known_error": "In our tests on 54 crystals with direct gaps over 1.2 eV, it missed the refractive index measured below the gap by 3% on average, while Abbe numbers were about a quarter too high, and absorption near the edge was often only half the measured."}, "notes": ["If p, d or f levels of I form a band edge, spin–orbit coupling mixes them, which can brighten a weak or forbidden transition, though not one that parity forbids.", "The onsets share the error of HSE06's gap. In our tests on 150 semiconductors to which it gave 1 to 4 eV, HSE06 missed the measured gap by 0.3 eV on average, and was up to about 1 eV too narrow in ionic ones.", "The remaining notes are on the crystal's structure and ground state.", "The gap in r²SCAN+rVV10 is typically 20 to 30% too narrow, by our tests."], "caution": "Some of these results are doubtful; see the notes after them.", "structure": {"cell": {"a": 4.047, "c": 23.724}, "sites": [["Ba", "2d", "1/3", "2/3", 0.0623], ["Sr", "2c", 0, 0, 0.2842], ["Sr", "2d", "1/3", "2/3", 0.6062], ["N", "1a", 0, 0, 0], ["N", "2d", "1/3", "2/3", 0.339], ["I", "1b", 0, 0, 0.5], ["I", "2d", "1/3", "2/3", 0.8217]], "relaxed_in": "r²SCAN+rVV10", "starting_structure": "a calculated one, made by putting other elements into a structure from the Materials Project or the Crystallography Open Database and relaxing it with the learned potential PET-OMat"}, "values": {"refractive_index_at_long_wavelengths": 2.25, "electronic_permittivity": 5.05, "refractive_index_at_589_nm": 2.4, "refractive_index_at_589_nm_by_polarisation": {"across c": 2.38, "along c": 2.44}, "birefringence_at_long_wavelengths": 0.049, "birefringence_at_589_nm": 0.063, "abbe_number": null, "onset_of_direct_absorption_at_1_per_μm_eV": 2.74, "onset_above_band_gap_eV": 0.8, "onset_of_direct_absorption_at_10_per_μm_eV": 3.12, "direct_absorption_at_589_nm_per_μm": 0.27, "efficiency_of_an_ideal_solar_cell_0.5_μm_thick_by_direct_absorption_percent": 10.3}, "ground_state": {"method": "r²SCAN+rVV10", "program": "dft", "energy_above_hull_meV_per_atom": 7, "magnetic_order": "none"}, "notes_on_the_results": {"notes": ["Every transition is moved up by 0.70 eV, which makes the least direct gap 1.94 eV, as in HSE06. That is also its band gap.", "The transition across r²SCAN+rVV10's least direct gap, at M, is weak: its Kane energy 2|p|²/m is 0.02 eV, as a mean over polarisations (0.01 across c and 0.04 along c). That is summed over the 2 transitions within about 0.03 eV of the lowest. The first transition at that point whose mean Kane energy is 1 eV or more lies 2.49 eV higher.", "Direct absorption that is under 1 per μm, but can still matter in a thick piece, begins at the least direct gap of 1.94 eV.", "The polarisations' onsets lie close together: their spread, from where one reaches 1 per μm to where all do, is 0.01 eV.", "Up to 9 eV, the mean ε₂, smoothed by 0.1 eV, has peaks of 5.8 at 4.5 eV, 4.4 at 5.8 eV and 6.9 at 8.0 eV.", "Light of 589 nm lies above the direct gap, so the index there is the real part of a complex one, which we haven't tested and which can change fast with the wavelength. The mean index rises by 0.1436 from 656 to 486 nm, for an Abbe number of 9.8, which doesn't count, since the crystal absorbs at or near those wavelengths.", "Sunlight (AM1.5G) offers 15.9 mA/cm² above the band gap of 1.94 eV, of which a film 500 nm thick on a mirror, with no reflection at its front, absorbs 6.9. With only the radiative loss of a perfect absorber with that gap, a film's efficiency would be 10.3%."]}, "run_times": {"this_property": ["HSE06 single point with band energies (12 atoms, 98 k-points, bands at 5 k-points): 74 s on 16 vCPUs (Intel Xeon).", "r²SCAN+rVV10 single point with independent-particle optics (12 atoms, 98 k-points, 153 bands, k·p interpolation between the k-points): 88 s on 4 vCPUs (Intel Xeon).", "r²SCAN+rVV10 single point with independent-particle optics (12 atoms, 98 k-points, 1 k-point for the optics, 49 empty bands): 38 s on 4 vCPUs (Intel Xeon).", "Together these used 28 vCPU-minutes."]}}